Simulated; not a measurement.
{"formula": "CaMgSi2O6", "space_group": "C2/c", "property": "orbital make-up of the electronic states", "method": {"name": "r²SCAN, with Löwdin's projections of the states", "program": "our DFT code", "known_error": "In our tests on 61 crystals, our DFT code and VASP agreed within 0.05 eV on a centre and 1 point on a share nine times in ten, but another choice of orbitals often changes a share by 10 to 60% of itself, and typically moves a centre by 0.1 eV, or by 0.3 for an early metal's d and 0.7 for a metal's p."}, "notes": ["Our DFT code projects the states on free atoms' orbitals, made orthogonal by Löwdin's method, and our own script averages over energy, so counts and shares are approximate.", "A shell's centre is the mean energy of the middle 80% of its filled states, over all its element's atoms, and its marks are the means around their 10% and 90% points. Its count includes its share of the bonds, so a formally empty shell has one too.", "What a shell has below the lowest energy that is counted, as in the 2s bands of N, O and F, is left out, so its count can be short.", "Energies are from the valence-band top, and states are counted down to −12 eV. A shell may have gaps between its marks, so its centre is a mean and needn't be a level. Weight in a distant band can pull a mark far out, and the centre too.", "The shares of the highest filled and the lowest empty state are means over any states that are degenerate with them. Those within 0.3 eV can differ, since a flatter band nearby can outweigh that state.", "The empty d shell of Ca is projected on for the shares, and not for the counts.", "The d shell of Ca is wide enough to take in part of the neighbours' states, so its weight in the filled states can be too high.", "The remaining notes are on the crystal's structure and ground state.", "The gap in r²SCAN is typically 20 to 30% too narrow, by our tests."], "caution": "Some of these results are doubtful; see the notes after them.", "structure": {"cell": {"a": 10.012, "b": 9.699, "c": 5.505, "beta": 110.84}, "sites": [["Ca", "4e", 0, 0.107, 0.25], ["Mg", "4e", 0, 0.7601, 0.25], ["Si", "8f", 0.1996, 0.417, 0.1987], ["O", "8f", 0.1143, 0.2751, 0.1114], ["O", "8f", 0.1272, 0.096, 0.6861], ["O", "8f", 0.1547, 0.4882, 0.4315]], "relaxed_in": "r²SCAN", "starting_structure": "a calculated one from the Materials Project"}, "values": {"filled_shells": {"Si 3p": {"electrons_per_atom": 0.9, "centre_eV": -3.9, "lower_mark_eV": -6.4, "upper_mark_eV": -1.7}, "O 2p": {"electrons_per_atom": 5.3, "centre_eV": -2.1, "lower_mark_eV": -5.2, "upper_mark_eV": -0.3}}, "shares_within_0.3_eV_of_the_valence_band_top_percent": {"O 2p": 97, "Ca 3d": 1, "Si 3p": 1, "the rest": 2}, "shares_within_0.3_eV_of_the_conduction_band_bottom_percent": {"Ca 3d": 5, "O 2p": 2, "Si 3p": 2, "the rest": 91}, "shares_of_the_highest_filled_state_percent": {"O 2p": 97, "Ca 3d": 1, "Si 3p": 1, "the rest": 2}, "shares_of_the_lowest_empty_state_percent": {"Ca 3d": 4, "Si 3p": 2, "the rest": 94}}, "ground_state": {"method": "r²SCAN", "program": "our DFT code", "energy_above_hull_meV_per_atom": 80, "magnetic_order": "none"}, "notes_on_the_results": {"notes": ["The rest of the states lies in shells that aren't named, such as most elements' outer s, or in no orbital, as between the atoms. At the conduction-band bottom it is so large that the named shells are a poor description. Most metals' empty p shells aren't projected on, so their neighbours' counts and shares take in part of that weight.", "The remaining notes are on the crystal's structure and ground state.", "The crystal lies 80 meV per atom above another structure of this formula, a measured one (COD 1000007) in space group C2/c too but with its atoms arranged differently."]}, "run_times": {"this_property": ["Our DFT code, r²SCAN single point with density of states, 2 runs (20 atoms, 80 k-points, 891-point k-mesh for the density of states): 25 s each on 16 vCPUs (AMD EPYC).", "Of these, the runs added for the analysis of the shells (methods run: r²SCAN) used 6.7 vCPU-minutes.", "Of these, the runs added for the analysis of the band edges (methods run: r²SCAN) used 6.7 vCPU-minutes.", "A calculation may also rest on runs that weren't added for it."]}}